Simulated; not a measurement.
{"formula": "Zn2OS", "space_group": "I-42d", "property": "piezoelectric response", "method": {"name": "r²SCAN, from the Berry phases and stresses of strained cells, the Born charges and the vibrations at Γ, at 0 K", "program": "dft", "known_error": "In our tests of r²SCAN on three crystals like wurtzite, d₃₃ was 2 to 20% from the measured one, and a soft crystal's coefficients, or those whose electrons' and atoms' parts largely cancel, can be much further off."}, "notes": ["The coefficients are the independent ones of one domain, in Voigt's notation, with x along a and y in the plane of a and b. e is for a held strain, and d for a free crystal. Both change sign in the inverted crystal.", "The remaining notes are on the crystal's structure and ground state.", "The gap of an oxide of Zn, Cd, In or tetravalent Sn in r²SCAN is often half the real one."], "structure": {"cell": {"a": 4.958, "c": 9.901}, "sites": [["Zn", "8d", 0.1943, 0.25, 0.125], ["O", "4a", 0, 0, 0], ["S", "4b", 0, 0, 0.5]], "relaxed_in": "r²SCAN", "starting_structure": "a calculated one from the Open Quantum Materials Database"}, "values": {"largest_longitudinal_e_C_per_m2": 0.49, "largest_longitudinal_d_pC_per_N": 4.2, "largest_shear_d_pC_per_N": 7.8, "size_of_hydrostatic_d_pC_per_N": 0.0, "largest_longitudinal_g_mV_m_per_N": 47.6, "largest_thickness_coupling_k2_percent": 1.5, "largest_shear_thickness_coupling_k2_percent": 3.5, "largest_clamped_film_e31f_C_per_m2": 0.43, "largest_harvesting_figure_GPa": 2.2, "e_C_per_m2": {"e14": -0.43, "e36": -0.41}, "d_pC_per_N": {"d14": -7.0, "d36": -7.8}, "elastic_constants_GPa": {"C11": 134, "C12": 93.2, "C13": 95.1, "C33": 141, "C44": 61.5, "C66": 52.4}}, "ground_state": {"method": "r²SCAN", "program": "dft", "energy_above_hull_meV_per_atom": 65, "magnetic_order": "none"}, "notes_on_the_results": {"notes": ["The longitudinal e is largest in size along (x, y, z) = (0.58, 0.58, 0.58), at −0.49 C/m². Of that, +0.75 comes from the electrons with the atoms held, and −1.24 from the atoms' shifts, to which the vibration at 289 cm⁻¹ (69% S and 26% Zn, by kinetic energy) gives −0.68.", "A plate's most nearly longitudinal thickness vibration has a coupling k² of up to 1.5%, with the plate's normal along (x, y, z) = (0.58, 0.58, 0.56). Along it, the static permittivity with the cell held is 9.6, and the stiffness against stretching is 186 GPa. A shear thickness vibration's k² is up to 3.5%, with the normal along (x, y, z) = (0.72, 0.00, 0.69). Its motion is along (x, y, z) = (0.00, 1.00, 0.00), with an e of 0.42 C/m² in size and a stiffness at zero field of 56.8 GPa. The static permittivity along that normal is 9.6.", "In a film that its substrate holds in the plane, the transverse coefficient e₃₁,f, which is the charge on its faces for a stretch in the plane, is up to 0.43 C/m² in size, with the film's normal along a. With that normal, e₃₁,f is −0.43 C/m² for a stretch along (x, y, z) = (0.00, 0.71, 0.71), against +0.43 for one across that. Of the −0.43, +0.65 comes from the electrons with the atoms held, and −1.08 from the atoms' shifts, to which the vibration at 289 cm⁻¹ (69% S and 26% Zn, by kinetic energy) gives −0.88. The harvesting figure e₃₁,f²/ε is up to 2.2 GPa, with the normal along a, where the film's relative permittivity is 9.7.", "In size, the largest longitudinal d is 4.2 pC/N, along (x, y, z) = (0.58, 0.58, 0.58). The largest voltage coefficient g of a plate with electrodes on its faces, which is d over the free crystal's permittivity, both along its normal, is 47.6 mV m/N, along (x, y, z) = (0.58, 0.58, 0.58). The largest shear coefficient of any cut is 7.8 pC/N in size, with the field along c, and the shear in the plane normal to the field. The crystal isn't polar, so an equal pressure on all sides gives no polarisation."]}, "run_times": {"this_property": ["r²SCAN DFPT Γ-point phonons, permittivity and Born charges with their ground state (8 atoms, 128 k-points, 432-point k-mesh for the density and further k-points of its own for the field's response): 28 s on 16 vCPUs (AMD EPYC).", "r²SCAN single point with Berry-phase polarisation, 5 runs (8 atoms, 7×7×7 k-mesh): 10 to 22 s each on 4 vCPUs (AMD EPYC), summing to 83 s.", "Together these used 13 vCPU-minutes."]}}